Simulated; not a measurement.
{"material": "P6₃/mmc PtSb(10-11) on I4/mmm Y₂BiO₂(103)", "family": "joints between two conductors", "design": {"substrate": "Y2BiO2", "film": "PtSb", "fit": 1}, "method": "One abrupt interface between two stoichiometric slabs in vacuum, at 0 K, with the film strained to the substrate. Indices are on the axes of each space group's standard setting. Each crystal was relaxed beforehand in r²SCAN+rVV10 in VASP. The learned potential PET-MAD ranked its faces and endings, and with D3 chose the arrangement, and but for magnetic metals and some other magnets set the film's thinning and inner displacements and each slab's far face, which DFT holds as they are. r²SCAN+rVV10 in our DFT code (PAW, 480 eV, dipole correction) relaxed up to 6 Å on each side of the interface, and the same atoms of each slab alone, for up to three pairs of endings. The values are those of the pair with the highest work of separation less the cost of its two cuts, which is the potential's less what the bare slabs gain in DFT.", "check_against_measurements": {"summary": "The works were compared with published values for 30 pairs. The 6 pairs of solid elements, whose values rest on estimated surface energies, were 0.27 J/m² off (root mean square), but the 24 of a metal on a carbide, nitride or boride, mostly measured as liquid drops and then raised by 28% (the median by which the solid metals' calculated surface energies exceed their liquids' measured surface tensions), were 1.3 J/m² too high on average, and their differences hardly beat predicting none (1.15 against 1.26 J/m²). The work functions of 41 faces, nearly all of elements, were 0.31 eV off, and 0.11 eV too low on average. Works between other compounds, and the distance, are unchecked. About a fifth of the library was added after this comparison: most of its magnets, ordered alloys and semimetals, every crystal of over 24 atoms, and those with Pr, Nd or a noble gas.", "properties": {"work of separation": {"bar": "missed, with an error in a change of 1.18 J/m², against a bar of 0.45 and 1.44 for predicting no change", "least_change_taken_as_resolved": "1.45 J/m²"}, "contact potential": {"bar": "missed, with an error in a change of 0.41 eV, against a bar of 0.30 and 0.82 for predicting no change", "least_change_taken_as_resolved": "0.45 eV"}}}, "warnings": ["Nothing tests how far the two crystals would react in time, or whether this interface could be grown. Other faces, endings or oxygen contents can give very different values."], "substrate": {"formula": "Y2BiO2", "space_group": "I4/mmm", "lattice_lengths_A": [3.855, 3.855, 13.401], "face": "(103)", "cells_in_the_ending": 1, "outer_planes_before_relaxing": "O, Y₂Bi at 0.7 Å, O at 1.5 Å, O at 2.9 Å", "on_the_relaxed_bare_face": "each element's outermost atom lies at a depth of 0.0 Å for O, 0.7 Å for Y and 0.8 Å for Bi", "bare_work_function_eV": 3.62}, "film": {"formula": "PtSb", "space_group": "P6_3/mmc", "lattice_lengths_A": [4.16, 4.16, 5.52], "face": "(10-11)", "cells_in_the_ending": 1, "outer_planes_before_relaxing": "Pt, PtSb at 1.4 Å, Sb at 1.8 Å", "on_the_relaxed_bare_face": "each element's outermost atom lies at a depth of 0.0 Å for Pt and 0.8 Å for Sb", "note": "The lattice lengths are the unstrained crystal's, and the bare levels the strained film's.", "bare_work_function_eV": 5.01}, "fit": "5 cells of PtSb(10-11) on 4 of Y₂BiO₂(103), with [1-10-1] along [3-1-1], in 136.5 Å² and 160 atoms; the film is strained by +1.7% and −2.1% in the plane and +0.8% along its normal", "values": {"work_of_separation_J_per_m2": 1.43, "shortest_distance_across_A": 2.15, "contact_potential_eV": 1.39}, "standard_errors": {}, "definitions": {"work_of_separation_J_per_m2": "The energy to part the interface into two relaxed slabs, with the film still strained.", "shortest_distance_across_A": "The shortest distance between an atom of the substrate and one of the film.", "contact_potential_eV": "The film's work function less the substrate's, on the bare faces that join."}, "search": ["the learned potential PET-MAD, with D3's dispersion, relaxed 32 placings of 2 pairs of endings, and has a work of separation of 1.57 J/m² for this one", "Y₂BiO₂ ends, before relaxing and in one cell of its face, in O, Y₂Bi at 0.7 Å, O at 1.5 Å, O at 2.9 Å", "PtSb ends, before relaxing and in one cell of its face, in Pt, PtSb at 1.4 Å, Sb at 1.8 Å"], "other_endings": ["in the same DFT with PtSb ending in PtSb, Sb at 0.5 Å, Pt at 1.8 Å, which ranks 0.46 J/m² behind: contact potential +1.05 eV and work of separation 0.97 J/m², with a bare work function of 4.67 eV for PtSb and Sb–O nearest across (its joined cell's furthest atom, of Pt, moved 0.49 Å)"], "bonding": "shortest distance across 2.15 Å (Pt–O, the film's atom first); contacts within 1.17 times their covalent radii and 0.7 Å of both atoms' shortest: Pt–O 1.5 per nm² at 2.15–2.23 Å, Pt–Bi 4.4 per nm² at 2.74–3.08 Å, Pt–Y 5.9 per nm² at 2.95–3.80 Å, Sb–Y 0.7 per nm² at 3.51 Å", "structure": {"cell_A": [[1.928, 8.851, 0.0], [-15.421, 0.0, 0.0], [0.0, 0.0, 35.84]], "symbols": "O Y Bi Y O O Y Bi Y O O Y Bi Y O O Y Bi Y O O Y Bi Y O O Y Bi Y O O Y Bi Y O O Y Bi Y O O Y Bi Y O O Y Bi Y O O Y Bi Y O O Y Bi Y O O Y Bi Y O O Y Bi Y O O Y Bi Y O O Y Bi Y O Sb Pt Sb Pt Sb Pt Sb Pt Sb Pt Sb Pt Sb Pt Sb Pt Sb Pt Sb Pt Sb Pt Sb Pt Sb Pt Sb Pt Sb Pt Sb Pt Sb Pt Sb Pt Sb Pt Sb Pt Sb Pt Sb Pt Sb Pt Sb Pt Sb Pt Sb Pt Sb Pt Sb Pt Sb Pt Sb Pt Sb Pt Sb Pt Sb Pt Sb Pt Sb Pt Sb Pt Sb Pt Sb Pt Sb Pt Sb Pt", "substrate_atoms": 80, "positions_from_the_learned_potential_A": [[-11.57, 3.68, 6.78], [-9.64, 4.5, 7.47], [-11.58, 7.44, 7.59], [-11.57, 1.63, 7.65], [-9.64, 2.47, 8.29], [-11.57, 1.28, 9.79], [-9.64, 2.11, 10.53], [-11.56, 5.03, 10.48], [-9.64, 8.01, 10.49], [-13.49, 0.01, 11.21], [-9.62, 7.56, 12.67], [-11.55, 8.39, 13.36], [-11.46, 2.47, 13.43], [-9.62, 5.45, 13.39], [-11.56, 6.29, 14.07], [-9.63, 5.04, 15.58], [-11.55, 5.85, 16.24], [-9.91, 8.79, 16.63], [-9.65, 2.91, 16.25], [-11.54, 3.72, 16.94], [-7.71, 3.68, 6.78], [-5.79, 4.5, 7.47], [-7.73, 7.44, 7.59], [-7.71, 1.63, 7.65], [-5.78, 2.47, 8.29], [-7.71, 1.28, 9.79], [-5.79, 2.11, 10.53], [-7.71, 5.03, 10.48], [-5.79, 8.01, 10.49], [-9.64, 0.01, 11.21], [-5.78, 7.57, 12.67], [-7.7, 8.37, 13.4], [-7.84, 2.43, 13.46], [-5.77, 5.45, 13.4], [-7.7, 6.26, 14.13], [-5.78, 4.9, 15.54], [-7.67, 5.7, 16.34], [-6.08, 8.72, 16.63], [-5.8, 2.82, 16.36], [-7.72, 3.58, 16.91], [-3.86, 3.68, 6.78], [-1.93, 4.5, 7.47], [-3.87, 7.44, 7.59], [-3.86, 1.63, 7.65], [-1.93, 2.47, 8.29], [-3.86, 1.28, 9.79], [-1.93, 2.11, 10.53], [-3.85, 5.03, 10.48], [-1.93, 8.01, 10.49], [-5.78, 0.01, 11.21], [-1.95, 7.63, 12.7], [-3.89, 8.46, 13.39], [-3.92, 2.59, 13.3], [-1.95, 5.56, 13.43], [-3.89, 6.4, 14.21], [-1.93, 5.14, 15.59], [-3.91, 5.81, 16.36], [-3.54, 0.1, 16.51], [-1.85, 2.98, 16.03], [-3.83, 3.68, 16.77], [-0.0, 3.68, 6.78], [-13.5, 4.5, 7.47], [-0.02, 7.44, 7.59], [-0.0, 1.63, 7.65], [-13.49, 2.47, 8.29], [-0.0, 1.28, 9.79], [-13.5, 2.11, 10.53], [0.0, 5.03, 10.48], [-13.5, 8.01, 10.49], [-1.93, 0.01, 11.21], [-13.49, 7.59, 12.66], [0.01, 8.45, 13.39], [0.08, 2.67, 13.23], [-13.52, 5.5, 13.4], [-0.0, 6.37, 14.16], [-13.49, 5.06, 15.57], [0.0, 5.84, 16.37], [-15.2, 0.18, 16.13], [-13.53, 3.0, 16.4], [-0.05, 3.73, 16.87], [-3.73, 0.1, 29.06], [-6.34, 0.92, 28.63], [-4.59, 7.13, 28.65], [-4.29, 2.27, 27.36], [-6.28, 0.95, 26.01], [-4.67, 7.07, 25.85], [-2.68, 0.79, 25.64], [-2.74, 8.33, 24.31], [-4.73, 7.0, 23.02], [-2.77, 0.72, 22.83], [-5.38, 1.57, 22.55], [-7.37, 0.21, 21.32], [-2.86, 0.53, 20.12], [-5.56, 1.55, 19.76], [-3.71, 7.71, 19.47], [-3.37, 2.36, 18.42], [-8.36, 7.18, 29.06], [-10.97, 8.0, 28.63], [-11.14, 5.36, 28.65], [-10.84, 0.5, 27.36], [-10.91, 8.03, 26.01], [-11.22, 5.3, 25.85], [-7.31, 7.87, 25.64], [-9.3, 6.56, 24.31], [-11.33, 5.26, 23.04], [-7.37, 7.83, 22.85], [-9.99, 8.65, 22.57], [-11.99, 7.34, 21.32], [-7.54, 7.78, 20.15], [-10.11, 8.57, 19.73], [-10.31, 5.92, 19.51], [-9.93, 0.98, 18.41], [0.51, 5.41, 29.06], [-2.1, 6.23, 28.63], [-2.28, 3.59, 28.65], [-0.05, 7.58, 27.36], [-2.04, 6.26, 26.01], [-2.36, 3.53, 25.85], [-13.86, 6.1, 25.64], [-0.43, 4.79, 24.31], [-2.45, 3.48, 23.02], [-13.97, 6.06, 22.75], [-1.18, 6.81, 22.61], [-3.09, 5.57, 21.21], [-14.09, 6.06, 19.99], [-1.26, 6.59, 19.37], [-1.52, 3.92, 19.54], [0.65, 8.17, 18.27], [-6.04, 3.64, 29.06], [-8.66, 4.46, 28.63], [-8.83, 1.82, 28.65], [-6.6, 5.81, 27.36], [-8.6, 4.49, 26.01], [-8.91, 1.76, 25.85], [-5.0, 4.33, 25.64], [-6.98, 3.02, 24.31], [-8.98, 1.73, 23.03], [-5.05, 4.3, 22.75], [-7.67, 5.09, 22.58], [-9.7, 3.84, 21.31], [-5.11, 4.26, 19.9], [-7.75, 5.11, 19.8], [-8.08, 2.36, 19.62], [-5.83, 6.54, 18.53], [-12.6, 1.87, 29.06], [0.21, 2.69, 28.63], [-15.38, 0.05, 28.65], [-13.16, 4.04, 27.36], [0.27, 2.72, 26.01], [1.89, 8.84, 25.85], [-11.55, 2.56, 25.64], [-13.54, 1.25, 24.31], [1.8, 8.77, 23.06], [-11.61, 2.51, 22.8], [-14.22, 3.33, 22.56], [-0.81, 1.96, 21.39], [-11.67, 2.39, 20.06], [-14.32, 3.1, 19.82], [-14.67, 0.47, 19.56], [-12.43, 4.63, 18.74]], "relaxed_positions_A": [[-11.57, 3.68, 6.78], [-9.64, 4.5, 7.47], [-11.58, 7.44, 7.59], [-11.57, 1.63, 7.65], [-9.64, 2.47, 8.29], [-11.57, 1.28, 9.79], [-9.64, 2.11, 10.53], [-11.56, 5.03, 10.48], [-9.64, 8.01, 10.49], [-13.49, 0.01, 11.21], [-9.62, 7.57, 12.69], [-11.56, 8.39, 13.36], [-11.67, 2.48, 13.45], [-9.61, 5.45, 13.4], [-11.55, 6.29, 14.09], [-9.63, 5.01, 15.58], [-11.54, 5.82, 16.27], [-9.89, 8.73, 16.73], [-9.64, 2.88, 16.23], [-11.51, 3.69, 16.95], [-7.71, 3.68, 6.78], [-5.79, 4.5, 7.47], [-7.73, 7.44, 7.59], [-7.71, 1.63, 7.65], [-5.78, 2.47, 8.29], [-7.71, 1.28, 9.79], [-5.79, 2.11, 10.53], [-7.71, 5.03, 10.48], [-5.79, 8.01, 10.49], [-9.64, 0.01, 11.21], [-5.78, 7.59, 12.69], [-7.71, 8.39, 13.4], [-7.73, 2.47, 13.43], [-5.77, 5.48, 13.42], [-7.7, 6.29, 14.16], [-5.78, 4.92, 15.55], [-7.68, 5.69, 16.36], [-6.09, 8.66, 16.74], [-5.8, 2.83, 16.33], [-7.71, 3.55, 16.9], [-3.86, 3.68, 6.78], [-1.93, 4.5, 7.47], [-3.87, 7.44, 7.59], [-3.86, 1.63, 7.65], [-1.93, 2.47, 8.29], [-3.86, 1.28, 9.79], [-1.93, 2.11, 10.53], [-3.85, 5.03, 10.48], [-1.93, 8.01, 10.49], [-5.78, 0.01, 11.21], [-1.94, 7.64, 12.72], [-3.88, 8.47, 13.38], [-3.81, 2.57, 13.36], [-1.94, 5.57, 13.48], [-3.88, 6.41, 14.23], [-1.93, 5.14, 15.64], [-3.92, 5.8, 16.38], [-3.57, 0.06, 16.62], [-1.84, 2.97, 16.12], [-3.84, 3.68, 16.84], [-0.0, 3.68, 6.78], [-13.5, 4.5, 7.47], [-0.02, 7.44, 7.59], [-0.0, 1.63, 7.65], [-13.49, 2.47, 8.29], [-0.0, 1.28, 9.79], [-13.5, 2.11, 10.53], [0.0, 5.03, 10.48], [-13.5, 8.01, 10.49], [-1.93, 0.01, 11.21], [-13.5, 7.59, 12.67], [0.02, 8.45, 13.39], [0.05, 2.61, 13.31], [-13.52, 5.5, 13.44], [-0.0, 6.38, 14.2], [-13.49, 5.03, 15.59], [0.03, 5.83, 16.41], [-15.22, 0.11, 16.18], [-13.52, 2.97, 16.48], [-0.04, 3.73, 16.92], [-3.68, 0.1, 29.16], [-6.3, 0.91, 28.73], [-4.54, 7.12, 28.75], [-4.24, 2.26, 27.46], [-6.24, 0.95, 26.12], [-4.62, 7.07, 25.95], [-2.64, 0.78, 25.74], [-2.7, 8.32, 24.41], [-4.72, 6.99, 23.1], [-2.8, 0.7, 22.87], [-5.41, 1.53, 22.66], [-7.39, 0.17, 21.38], [-2.86, 0.53, 20.17], [-5.58, 1.56, 19.9], [-3.71, 7.7, 19.55], [-3.41, 2.33, 18.46], [-8.31, 7.18, 29.16], [-10.92, 7.99, 28.73], [-11.1, 5.35, 28.75], [-10.8, 0.49, 27.46], [-10.86, 8.03, 26.12], [-11.18, 5.3, 25.95], [-7.26, 7.86, 25.74], [-9.25, 6.55, 24.41], [-11.33, 5.26, 23.13], [-7.37, 7.82, 22.92], [-10.0, 8.62, 22.64], [-12.03, 7.37, 21.42], [-7.53, 7.77, 20.16], [-10.14, 8.56, 19.8], [-10.33, 5.92, 19.56], [-9.95, 1.0, 18.48], [0.56, 5.41, 29.16], [-2.05, 6.22, 28.73], [-2.23, 3.58, 28.75], [-0.0, 7.57, 27.46], [-2.0, 6.26, 26.12], [-2.31, 3.53, 25.95], [-13.82, 6.09, 25.74], [-0.38, 4.78, 24.41], [-2.46, 3.47, 23.13], [-14.0, 6.02, 22.78], [-1.18, 6.79, 22.7], [-3.08, 5.53, 21.32], [-14.05, 6.06, 20.02], [-1.24, 6.6, 19.54], [-1.54, 3.91, 19.61], [0.63, 8.14, 18.33], [-6.0, 3.64, 29.16], [-8.61, 4.45, 28.73], [-8.78, 1.81, 28.75], [-6.56, 5.8, 27.46], [-8.55, 4.49, 26.12], [-8.86, 1.76, 25.95], [-4.95, 4.32, 25.74], [-6.94, 3.01, 24.41], [-8.97, 1.72, 23.11], [-5.1, 4.26, 22.75], [-7.68, 5.08, 22.67], [-9.71, 3.85, 21.41], [-5.09, 4.24, 19.97], [-7.78, 5.09, 19.9], [-8.1, 2.39, 19.66], [-5.79, 6.44, 18.61], [-12.55, 1.87, 29.16], [0.26, 2.68, 28.73], [-15.34, 0.04, 28.75], [-13.11, 4.03, 27.46], [0.32, 2.72, 26.12], [1.93, 8.84, 25.95], [-11.5, 2.55, 25.74], [-13.49, 1.24, 24.41], [1.8, 8.78, 23.15], [-11.62, 2.48, 22.84], [-14.23, 3.3, 22.66], [-0.85, 1.97, 21.47], [-11.66, 2.38, 20.1], [-14.33, 3.11, 19.95], [-14.69, 0.49, 19.62], [-12.43, 4.59, 18.78]], "largest_force_eV_per_A": 0.079}, "run_times": ["structure search with the learned potential PET-MAD and D3 (160 atoms): 340 s on 16 vCPUs (AMD EPYC).", "r²SCAN+rVV10 relaxation of a slab in our DFT code, 5 runs (80 to 160 atoms): 140 to 934 s each on 16 vCPUs (AMD EPYC, Intel Xeon).", "r²SCAN+rVV10 single point of a slab in our DFT code, 5 runs (80 to 160 atoms): 64 to 419 s each on 16 vCPUs (AMD EPYC, Intel Xeon)."]}